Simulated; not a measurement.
{"formula": "ScAl(BO3)2", "space_group": "R-3", "property": "orbital make-up of the electronic states", "method": {"name": "r²SCAN, with Löwdin's projections of the states", "program": "our DFT code", "known_error": "In our tests on 61 crystals, our DFT code and VASP agreed within 0.05 eV on a centre and 1 point on a share nine times in ten, but another choice of orbitals often changes a share by 10 to 60% of itself, and typically moves a centre by 0.1 eV, or by 0.3 for an early metal's d and 0.7 for a metal's p."}, "notes": ["Our DFT code projects the states on free atoms' orbitals, made orthogonal by Löwdin's method, and our own script averages over energy, so counts and shares are approximate.", "A shell's centre is the mean energy of the middle 80% of its filled states, over all its element's atoms, and its marks are the means around their 10% and 90% points. Its count includes its share of the bonds, so a formally empty shell has one too.", "What a shell has below the lowest energy that is counted, as in the 2s bands of N, O and F, is left out, so its count can be short.", "Energies are from the valence-band top, and states are counted down to −12 eV. A shell may have gaps between its marks, so its centre is a mean and needn't be a level. Weight in a distant band can pull a mark far out, and the centre too.", "The shares of the highest filled and the lowest empty state are means over any states that are degenerate with them. Those within 0.3 eV can differ, since a flatter band nearby can outweigh that state.", "The rest of the states lies in shells that aren't named, such as most elements' outer s, or in no orbital, as between the atoms. Most metals' empty p shells aren't projected on, so their neighbours' counts and shares take in part of that weight.", "The d shell of Sc is wide enough to take in part of the neighbours' states, so its weight in the filled states can be too high.", "The remaining notes are on the crystal's structure and ground state.", "The gap in r²SCAN is typically 20 to 30% too narrow, by our tests."], "structure": {"cell": {"a": 4.603, "c": 14.594}, "sites": [["Sc", "3a", 0, 0, 0], ["Al", "3b", 0, 0, 0.5], ["B", "6c", 0, 0, 0.2425], ["O", "18f", 0.0226, 0.3097, 0.2443]], "relaxed_in": "r²SCAN", "starting_structure": "a calculated one, made by putting other elements into a structure from the Materials Project or the Crystallography Open Database and relaxing it with the learned potential PET-OMat"}, "values": {"filled_shells": {"Sc 3d": {"electrons_per_atom": 1.1, "centre_eV": -3.0, "lower_mark_eV": -5.8, "upper_mark_eV": -0.9}, "Al 3p": {"electrons_per_atom": 0.7, "centre_eV": -4.5, "lower_mark_eV": -6.3, "upper_mark_eV": -1.9}, "B 2p": {"electrons_per_atom": 1.0, "centre_eV": -4.57, "lower_mark_eV": -5.9, "upper_mark_eV": -2.3}, "O 2p": {"electrons_per_atom": 5.0, "centre_eV": -2.82, "lower_mark_eV": -6.0, "upper_mark_eV": -0.5}}, "shares_within_0.3_eV_of_the_valence_band_top_percent": {"O 2p": 96, "B 2p": 1, "Sc 3d": 1, "the rest": 1}, "shares_within_0.3_eV_of_the_conduction_band_bottom_percent": {"Sc 3d": 91, "O 2p": 4, "B 2p": 3, "the rest": 2}, "shares_of_the_highest_filled_state_percent": {"O 2p": 99, "the rest": 1}, "shares_of_the_lowest_empty_state_percent": {"Sc 3d": 88, "B 2p": 5, "O 2p": 4, "the rest": 2}}, "ground_state": {"method": "r²SCAN", "program": "our DFT code", "energy_above_hull_meV_per_atom": 2, "magnetic_order": "none"}, "run_times": {"this_property": ["Our DFT code, r²SCAN single point with density of states (10 atoms, 7×7×7 k-mesh, 15×15×15 k-mesh for the density of states): 12 s on 16 vCPUs (AMD EPYC)."]}}